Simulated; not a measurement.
{"property": "core-level binding energies and their shifts (XPS)", "surface": "Si₀.₅Ge₀.₅(100)-(2×1), with one H on each dimer atom", "species": "What this step leaves on the surface.", "step": "Ligand exchange on a hydrogen-ended face, on Si₀.₅Ge₀.₅(100)-(2×1), with one H on each dimer atom: Hf(NMe₂)₄ binds at Si–H and loses NMe₂ as HNMe₂", "equation": "Si–H* + Hf(NMe₂)₄ → Si–Hf(NMe₂)₃* + HNMe₂", "notation": "A star marks what is bound to the surface. NMe₂ is dimethylamido.", "molecules": ["Hf(NMe₂)₄, tetrakis(dimethylamido)hafnium (TDMAH)", "HNMe₂, dimethylamine"], "structure_from": "r²SCAN+rVV10 in our DFT code relaxed it, after a search with a learned potential. In that functional the step's energy is -0.15 eV, where a negative one is downhill. That doesn't show that the step occurs, and the product may have lower forms.", "series": ["Core levels after a step on several surfaces: Hf(NMe₂)₄ binds at X–H and loses NMe₂ as HNMe₂, changing the surface", "Core levels after a step on Si₀.₅Ge₀.₅(100)-(2×1), with one H on each dimer atom: M(NMe₂)₄ binds at Si–H and loses NMe₂ as HNMe₂, changing the central atom M", "Core levels after a step on Si₀.₅Ge₀.₅(100)-(2×1), with one H on each dimer atom: HfL₄ binds at Si–H and loses L as HL, changing the ligand L"], "slab": "The slab was cut from the bulk crystal, with 7 atomic layers and an H-capped back. The lowest 2 layers and their H are held. Here its cell has 28 Si, 28 Ge, 41 H, Hf, 6 C and 3 N in all, on 1.22 nm², which makes 0.82 of the added species per nm². The alloy is one random arrangement, with each layer half Ge and every dimer Si–Ge, whereas Ge gathers at a real face.", "definition": "A binding energy is the energy that takes one electron out of that atom's core shell, with the other electrons relaxed and the nuclei held, as in the main line of an X-ray photoelectron spectrum (XPS). It counts from the clean face's vacuum level, with the substrate's own lines held where they are on the clean face, as spectra are aligned in practice. A measured spectrum counts from the sample's Fermi level, and so lies several eV lower, so it's the distances between the lines here, the substrate's included, that compare with one. A shift is this line less the other, so that a positive one is a higher binding energy. Its initial-state part is the change in the depth of the shell's Kohn–Sham level without a hole, and its final-state part is the rest, which is negative where the hole is better screened. Satellites, multiplets and vibrations are left out.", "method": "Plane-wave PAW DFT in VASP 6.6.1, in r²SCAN, HSE06 and PBEsol, all on that one structure, with a cutoff of 450 eV, real-space projectors, Gaussian smearing of 0.05 eV, a shifted 2×2 mesh, and the Coulomb kernel cut off across the vacuum. The PAW files are Si_GW, Ge_d, H, Hf_sv_GW, C and N_GW. Each energy is the difference of two self-consistent total energies, with and without the hole (ΔSCF). The hole is spherical and has no spin, and the rest of the core is frozen. The runs have no spin. The electron leaves the slab. Our own classical correction turns the thin slab, with a hole in every cell, into a thick solid with one hole. It treats the hole as a charge in a layered dielectric (after Komsa and Pasquarello, Phys. Rev. Lett. 110, 095505, 2013), whose permittivity is the slab's own answer to a field in r²SCAN. With a hole the bands' fillings are held, with few or no empty bands, so VASP's warnings of too few bands and of their order are expected. The energy is minimised until a step gains under 3 meV, or for at most 16 steps (twice, if those still gain over 30), in PBEsol from the ground state's orbitals, and then in each other functional from the last one's. That aims at the state which grows out of the ground state, though where the hole pulls an empty level down, electrons can drift into it. Ge's 3d shell is in the valence, so a hole in its 3p shell stands in for one in 3d. HSE06 took one point of that mesh, plus r²SCAN's change from there to the whole mesh. Charges are Bader's, from critic2, and count the hole's own. They're only a rough guide to a shift, since a hole makes its atom's basin swell, and the border between two atoms of one element moves easily. So a species' gain of Bader electrons overstates what the hole draws from the slab, most of all where its atom is bonded to the surface. A bond here is a distance within about 0.4 Å of the sum of two covalent radii.", "scale": "The calculation gives only differences, so each functional is made to match one measured line of each element, which no shift depends on: Hf 4f7/2 at 14.2 eV from the Fermi level in hafnium (as given by the X-Ray Data Booklet), with HSE06 made to match r²SCAN on HfCl4 gas instead; N 1s at 405.52 eV in NH3 gas (as given by Jana and Herbert, 2023); C 1s at 290.84 eV in CH4 gas (as given by Wang and Chong, 2025); Si 2p3/2 at 107.1 eV in SiH4 gas (our estimate from the 107.3 eV that Ozaki et al., 2016 give for Si 2p, which we take for the doublet's centre); Ge 3d5/2 at 36.85 eV in GeH4 gas (our estimate from the unresolved doublet's 36.9 eV in Perry and Jolly, 1973, on a later calibration). ", "known_errors": "Our lab check was on bare and ended faces of Si, Ge, diamond and SiC, small organic molecules on Si and Ge, and bare III–V faces. r²SCAN missed 31 measured shifts between two lines of one element in one sample by 0.12 eV on average, or 25% of their mean size (HSE06 by 0.12 eV and PBEsol by 0.14 eV), and by 0.6 at most, and had the right sign in 24 of the 25 of 0.2 eV or more. It missed 6 distances between lines of unlike elements by 0.17 eV on average, or 0.06% (HSE06 by 0.16 eV and PBEsol by 0.24 eV), and by 0.3 at most. In a change of those from one species or surface to another it missed by 0.23 eV, or 25% of the changes' mean size. That met our own marks. It had no case like this one, with such a species on this sort of substrate, so these values' errors may be larger. A transition metal's own line in a compound is less sure: r²SCAN missed 6 measured shifts of Ti, Cr, Fe and Co between gases by 0.45 eV on average, or 18% (HSE06 by 0.30 eV). The scale of Hf is set in a metallic crystal, and carries over to other materials less well. On such scales r²SCAN's binding energies of gases were off from measurements by -0.1 to +0.1 eV for Sn, -1.2 to -0.3 eV for Ti, -1.1 to -0.3 eV for Cr, +0.3 to +0.4 eV for Fe and +0.2 to +0.9 eV for Co (at most 0.3%), and no other element was tested. A distance between such a line and another element's has that error too, and shifts between like compounds should be surer. On the molecules by which we chose the PAW files, r²SCAN's shifts differed on average from those of all-electron PySCF, whose whole core relaxes, by 0.04 eV for Hf (2%; 3 molecules; 0.25 eV in the final-state part alone), 0.04 eV for N (1%; 8 molecules; 0.02 eV in the final-state part alone), 0.05 eV for C (1%; 10 molecules; 0.03 eV in the final-state part alone), 0.18 eV for Si (7%; 6 molecules; 0.11 eV in the final-state part alone) and 0.04 eV for Ge (1%; 5 molecules; 0.10 eV in the final-state part alone). In tests on a few insulators and semiconductors, a line moved by 0.03 eV on average and 0.16 at most with the holes twice as far apart, at the same coverage (21 holes, in PBEsol); by 0.03 eV on average and 0.10 at most with a thicker slab (9 holes, in PBEsol); by 0.01 eV on average and 0.08 at most with a finer k-mesh (15 holes, in PBEsol); by 0.03 eV on average and 0.13 at most with a cutoff of 600 eV and exact projectors (9 holes, in r²SCAN). Between our thin slabs of one compound, the distance of the substrate's own lines from each other varies by up to about 0.4 eV (0.7 in SrTiO₃). No shift of a surface species from a free molecule was checked against measurements, and such a one also has the error of the face's vacuum level. The lines are for this coverage, and include the field of the species in the other cells. In three PBEsol tests outside metals, a quarter of the coverage moved a line by 0.14 to 0.37 eV, or 14 to 27% of the species' change to the vacuum level. A line also depends on its structure: bonds 0.02 Å shorter moved one molecule's Hf 4f by 0.22 eV.", "substrate": {"about": "Its own lines are of a hole on one atom near the clean slab's middle, which is only 4 Å under its outermost atoms, moved by their initial-state shifts to the mean of that element's atoms there.", "binding_energy_eV": {"Si 2p3/2": {"r²SCAN": 103.95, "HSE06": 104.0, "PBEsol": 104.08}, "Ge 3d5/2": {"r²SCAN": 33.63, "HSE06": 33.68, "PBEsol": 33.69}}, "standard_deviation_of_those_atoms'_levels_in_r²SCAN_eV": {"Si": 0.18, "Ge": 0.12}, "electronic_permittivity_in_the_slab's_middle_in_r²SCAN": 12.6, "change_of_the_vacuum_level_from_the_clean_face's_in_r²SCAN_eV": -0.85}, "lines": [{"line": "Hf 4f7/2", "atom": "Hf1", "which_is": "Hf in C6H18HfN3, bonded to 3 N, and to Si of the surface", "atoms_like_it_with_itself": 1, "bond_lengths_ang": {"N": [2.0, 2.01, 2.01], "surface Si": [2.76]}, "height_over_the_clean_face's_outermost_heavy_atom_ang": 2.9, "binding_energy_eV": {"r²SCAN": 20.02, "HSE06": 19.96, "PBEsol": 19.75}, "shifts": [{"from": "free Hf(NMe2)4's Hf bonded to 4 N", "eV": {"r²SCAN": -0.18, "HSE06": -0.22, "PBEsol": -0.17}, "initial-state_part_in_r²SCAN_eV": 1.25, "final-state_part_in_r²SCAN_eV": -1.43}], "in_r²SCAN": {"bader_charge_without_and_with_the_hole_e": [2.15, 1.99], "species'_gain_of_bader_electrons_with_the_hole": 0.45, "correction_for_the_hole's_images_already_included_eV": 3.0}}, {"line": "N 1s", "atom": "N2", "which_is": "N in C6H18HfN3, bonded to 2 C and Hf", "atoms_like_it_with_itself": 3, "bond_lengths_ang": {"C": [1.44, 1.45], "Hf": [2.0]}, "height_over_the_clean_face's_outermost_heavy_atom_ang": 3.1, "binding_energy_eV": {"r²SCAN": 402.84, "HSE06": 402.86, "PBEsol": 402.99}, "shifts": [{"from": "free Hf(NMe2)4's N bonded to 2 C and Hf", "eV": {"r²SCAN": -0.12, "HSE06": -0.14, "PBEsol": -0.14}, "initial-state_part_in_r²SCAN_eV": 1.21, "final-state_part_in_r²SCAN_eV": -1.33}], "in_r²SCAN": {"bader_charge_without_and_with_the_hole_e": [-1.31, -1.2], "species'_gain_of_bader_electrons_with_the_hole": 0.2, "range_of_the_like_atoms'_initial-state_shifts_from_this_one_eV": [-0.02, 0.06], "correction_for_the_hole's_images_already_included_eV": 3.03}}, {"line": "C 1s", "atom": "C3", "which_is": "C in C6H18HfN3, bonded to 3 H and N", "atoms_like_it_with_itself": 6, "bond_lengths_ang": {"H": [1.09, 1.1, 1.1], "N": [1.44]}, "height_over_the_clean_face's_outermost_heavy_atom_ang": 4.7, "binding_energy_eV": {"r²SCAN": 290.81, "HSE06": 290.81, "PBEsol": 290.76}, "shifts": [{"from": "free Hf(NMe2)4's C bonded to 3 H and N (the mean of 8 such atoms, at 290.92 eV in r²SCAN, which lie from 290.85 to 290.98)", "eV": {"r²SCAN": -0.11, "HSE06": -0.13, "PBEsol": -0.13}, "initial-state_part_in_r²SCAN_eV": 0.93, "final-state_part_in_r²SCAN_eV": -1.04}], "in_r²SCAN": {"bader_charge_without_and_with_the_hole_e": [0.4, -0.73], "species'_gain_of_bader_electrons_with_the_hole": 0.16, "range_of_the_like_atoms'_initial-state_shifts_from_this_one_eV": [-0.07, 0.17], "correction_for_the_hole's_images_already_included_eV": 3.29}}, {"line": "Si 2p3/2", "atom": "Si4", "which_is": "surface Si bonded to Si and 2 Ge, and to Hf of the species", "atoms_like_it_with_itself": 1, "bond_lengths_ang": {"Si": [2.38], "Ge": [2.42, 2.47], "species Hf": [2.76]}, "height_over_the_clean_face's_outermost_heavy_atom_ang": 0.1, "binding_energy_eV": {"r²SCAN": 103.53, "HSE06": 103.62, "PBEsol": 103.71}, "shifts": [{"from": "the substrate's own line", "eV": {"r²SCAN": -0.43, "HSE06": -0.38, "PBEsol": -0.38}, "initial-state_part_in_r²SCAN_eV": -0.46, "final-state_part_in_r²SCAN_eV": 0.03}], "in_r²SCAN": {"bader_charge_without_and_with_the_hole_e": [-0.11, -0.97], "correction_for_the_hole's_images_already_included_eV": 2.55}}], "agreement_of_the_functionals": {"shifts_whose_sign_they_agree_on": 4, "shifts_whose_sign_they_disagree_on": 0, "their_mean_span": "0.04 eV, or 18% of the shifts' mean size"}, "clean_face's_top_atoms'_binding_energies_in_r²SCAN_eV": ["Si bonded to H and 3 Ge, 0.0 Å deep: 104.17", "Si bonded to H, Si and 2 Ge, 0.1 Å deep: 104.14", "Si bonded to H, 2 Si and Ge, 0.1 Å deep: 104.13", "Si bonded to Si and 3 Ge, 1.3 Å deep: 103.95"], "structure": {"about": "In Å, with z along the outward normal. The atoms with lines are numbered, and the rest of the species and the slab's nearest atoms follow.", "cell_ang": [[11.067, 0.0, 0.0], [0.0, 11.067, 0.0], [0.0, 0.0, 25.0]], "atoms": ["Hf1 0.00 0.00 0.00", "N2 -1.98 -0.04 0.29", "C3 1.82 -1.96 1.81", "Si4 0.36 -0.06 -2.73", "C -2.58 1.11 -0.35", "C -2.93 -0.88 0.97", "H -3.30 0.82 -1.13", "H -3.10 1.77 0.36", "H -1.82 1.72 -0.86", "H -3.43 -0.34 1.79", "H -2.44 -1.76 1.39", "H -3.72 -1.23 0.28", "C 0.32 2.98 1.14", "N 0.82 1.69 0.72", "C 2.24 1.54 0.96", "H -0.75 3.06 0.95", "H 0.82 3.79 0.59", "H 0.49 3.15 2.21", "H 2.61 0.59 0.55", "H 2.82 2.33 0.48", "H 2.48 1.55 2.04", "N 0.79 -1.64 0.86", "C 0.18 -2.83 0.29", "H 2.24 -1.05 2.24", "H 1.43 -2.57 2.63", "H 2.64 -2.52 1.33", "H -0.60 -2.57 -0.45", "H 0.91 -3.45 -0.23", "H -0.31 -3.44 1.06", "H 2.65 3.06 -1.51", "H 7.99 3.52 -1.44", "Si 1.26 1.64 -4.13", "H -2.89 -2.68 -1.45", "Ge -1.43 -1.06 -4.04", "H 2.59 -2.21 -1.47", "Ge 2.08 -1.82 -2.88", "H -0.40 -5.16 -1.53", "H 5.12 0.51 -1.48", "Ge -2.45 -2.97 -2.90", "Si -0.72 -4.71 -2.93", "Ge 6.65 1.83 -4.07", "Ge 7.60 3.77 -2.91", "Ge 3.07 2.64 -2.92", "Si 4.80 0.91 -2.88"]}, "run_times": ["the ground state of a slab in VASP, in PBEsol and then r²SCAN, with its answer to a field (107 atoms): 1,609 s on 16 vCPUs (AMD EPYC).", "the ground state of a slab in VASP, in PBEsol and then r²SCAN and then HSE06 (107 atoms): 2,299 s on 16 vCPUs (Intel Xeon).", "a core hole of a slab in VASP, in PBEsol and then r²SCAN, 4 runs (107 atoms): 404 to 682 s each on 16 vCPUs (AMD EPYC, Intel Xeon).", "a core hole of a slab in VASP, in PBEsol and then r²SCAN and then HSE06, 4 runs (107 atoms): 1,935 to 2,797 s each on 16 vCPUs (AMD EPYC, Intel Xeon)."]}